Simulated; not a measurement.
{"material": "amorphous Si₅₄H₄₆ at 1.951 g/cm³", "nominal_atomic_percent": {"H": 46.0, "Si": 54.0}, "how_its_cells_were_made": "Learned potentials (NEPs) cooled 6 melts of about 148 atoms (starting temperature 2000 to 2200 K) at 4.4 to 19 K/ps, at the stated density. Of several coolings of each, the amorphous one of lowest energy was annealed by the learned potential PET-MAD. The amorphous ones were 6 from NEP89. VASP, in r²SCAN+rVV10 without spin, then relaxed each glass's atoms at 0 K. Springs hindered gas molecules from forming while it was hot. The density is an input. So fast a quench leaves far more dangling bonds than a real film has, and the composition may really crystallise or unmix.", "cell": "Number 6 of 6. One cell's values scatter about the glass's.", "atoms_in_the_cell": {"H": 68, "Si": 80}, "structure": {"method": "A learned potential's quench, last relaxed in r²SCAN+rVV10 by our DFT code.", "cubic_cell_side_angstrom": 12.537, "positions_angstrom": {"H": [[3.41, 8.49, 5.24], [3.34, 8.66, 11.98], [1.13, 4.43, 0.07], [5.33, 0.53, 10.1], [1.34, 1.33, 2.21], [5.48, 8.19, 3.51], [4.4, 3.86, 9.03], [11.02, 7.75, 8.81], [7.55, 8.91, 11.92], [12.0, 4.9, 7.06], [3.27, 10.58, 5.79], [4.82, 5.58, 10.84], [5.11, 0.09, 0.99], [0.95, 1.01, 5.48], [4.26, 5.44, 5.34], [5.91, 10.64, 6.58], [0.93, 6.52, 0.65], [4.86, 10.65, 1.9], [2.73, 1.05, 6.37], [5.11, 4.32, 0.31], [2.94, 12.25, 0.55], [9.58, 9.27, 7.77], [11.2, 7.09, 4.63], [4.7, 6.72, 0.43], [5.93, 11.0, 9.45], [5.73, 2.12, 12.49], [7.7, 3.28, 0.74], [1.48, 2.02, 12.05], [3.76, 9.59, 7.39], [5.9, 5.54, 3.23], [3.17, 6.48, 3.6], [1.99, 11.2, 10.66], [0.54, 7.95, 8.13], [3.15, 7.28, 7.31], [5.71, 8.82, 0.75], [1.81, 6.4, 5.61], [6.13, 3.85, 2.27], [2.43, 8.84, 9.31], [8.92, 7.44, 5.41], [4.2, 7.25, 9.75], [6.37, 10.96, 12.21], [9.37, 7.99, 10.48], [2.51, 6.08, 11.51], [11.54, 10.42, 6.42], [8.33, 1.22, 7.41], [3.39, 1.67, 0.95], [10.9, 7.36, 6.74], [3.18, 5.79, 9.23], [6.96, 0.31, 11.32], [1.59, 11.9, 6.47], [10.91, 10.82, 8.45], [5.56, 12.54, 3.31], [1.76, 1.26, 9.83], [3.48, 3.6, 11.25], [9.81, 9.09, 12.41], [3.36, 3.93, 4.49], [8.92, 0.73, 12.48], [1.05, 9.87, 7.53], [9.61, 3.59, 6.33], [3.53, 8.67, 1.88], [12.33, 2.44, 0.87], [3.55, 1.24, 11.46], [4.64, 10.85, 11.45], [1.28, 9.32, 5.62], [4.62, 10.56, 4.21], [3.02, 5.25, 1.38], [2.16, 4.52, 6.82], [4.67, 5.42, 7.71]], "Si": [[7.27, 6.05, 2.94], [1.81, 6.71, 4.16], [6.85, 8.04, 4.14], [1.92, 11.21, 0.85], [11.07, 3.22, 0.86], [12.43, 9.03, 11.17], [2.49, 2.26, 1.97], [12.13, 3.44, 4.59], [9.82, 1.85, 10.56], [1.18, 8.04, 9.46], [5.32, 5.51, 6.37], [1.99, 5.95, 10.12], [1.07, 8.92, 4.2], [7.74, 2.7, 4.62], [12.39, 11.23, 12.18], [5.92, 2.58, 3.03], [11.62, 0.4, 10.68], [7.87, 3.96, 8.42], [9.68, 6.6, 6.4], [10.79, 10.44, 5.14], [7.26, 11.07, 7.06], [10.85, 1.24, 7.09], [8.24, 0.64, 1.27], [5.47, 1.77, 7.02], [3.93, 8.33, 6.62], [1.85, 3.32, 7.66], [10.22, 4.55, 5.36], [4.76, 10.31, 10.06], [7.71, 10.15, 3.5], [0.8, 4.03, 9.62], [5.36, 8.06, 10.19], [5.82, 7.58, 12.47], [11.05, 1.51, 3.68], [1.81, 4.38, 1.39], [9.08, 11.14, 10.29], [6.68, 3.65, 6.43], [3.91, 1.02, 5.49], [0.62, 7.97, 0.62], [0.43, 5.1, 3.14], [10.52, 6.51, 9.46], [11.35, 8.46, 4.08], [10.14, 9.19, 10.96], [7.14, 0.59, 8.08], [7.7, 6.39, 0.65], [5.62, 11.07, 3.08], [6.13, 7.68, 6.39], [8.53, 6.16, 8.4], [3.3, 11.51, 4.65], [1.52, 11.02, 3.17], [8.39, 9.74, 8.55], [6.75, 3.37, 10.41], [9.51, 2.32, 2.2], [3.87, 2.58, 8.47], [1.24, 11.31, 7.78], [0.36, 2.11, 6.29], [6.01, 1.25, 1.12], [7.98, 4.27, 12.19], [9.38, 1.03, 5.21], [0.81, 1.98, 10.73], [10.15, 3.96, 11.49], [11.24, 8.48, 1.81], [7.72, 10.39, 12.02], [11.42, 5.94, 11.47], [8.7, 10.92, 1.53], [7.03, 7.87, 8.55], [8.93, 4.44, 3.4], [11.68, 12.08, 8.5], [10.0, 2.88, 8.5], [10.88, 5.16, 2.1], [2.85, 11.46, 9.45], [4.83, 4.21, 11.39], [2.67, 9.04, 0.73], [3.89, 0.91, 10.05], [10.02, 6.83, 0.67], [11.49, 4.66, 8.46], [11.03, 10.8, 1.53], [7.59, 1.18, 10.3], [11.86, 11.83, 3.52], [8.66, 11.36, 5.24], [3.75, 2.64, 3.87]]}}, "density": {"method": "It's an input.", "g_per_cm3": 1.95}, "pressure": {"method": "The static pressure at that density, in r²SCAN+rVV10 by our DFT code.", "known_error": "It was within 1.5 GPa of VASP's in 19 films. It depends on the quench, and isn't a prediction of a deposited film's stress.", "gpa": 4.2}, "thermal_conductivity": {"method": "Calculated by the harmonic theory of Allen and Feldman, in r²SCAN+rVV10 without spin, by our plane-wave PAW DFT code. That relaxed the cell's atoms again at its volume, to 0.003 eV/Å, and found its force constants by perturbation theory, at 500 eV and the k-point (¼, ¼, ¼). They were interpolated to 4×4×4 wavevectors, with the long-ranged forces of the Born charges. A mode's diffusivity sums its couplings to the others by the heat flux, and we gave that sum's delta function a Gaussian's standard deviation of 1.1 meV, which is four spacings of the lower half of the modes. The modes have Bose–Einstein statistics, and the structure is frozen at every temperature. Anharmonicity, the long free paths of sound waves, any electrons' heat and a film's interfaces are left out.", "known_error": "It failed its check, and can read far too low. For 17 films of silicon nitride, silicon and carbon at room temperature, it gave a median 0.7 of the measured value, and 0.4 to 1.0 for eight in ten. It told them apart no better than one constant does. Hydrogenated silicon came out at a third of the measured value, and a bulk diamond-like carbon at under a tenth. Three carbon films read 0.8 to 1.5 at room temperature, and 0.4 to 0.9 at 100 K.", "at_300_k_w_per_m_k": 0.509, "along_x_y_and_z_at_300_k_w_per_m_k": [0.475, 0.598, 0.455], "by_temperature_w_per_m_k": {"100 K": 0.317, "150 K": 0.397, "200 K": 0.449, "250 K": 0.485, "300 K": 0.509, "400 K": 0.54, "500 K": 0.556, "600 K": 0.567}}, "dielectric_response": {"method": "Perturbation theory in r²SCAN+rVV10 by our DFT code, on a shifted 2×2×2 mesh, with the ions' part from the harmonic modes at Γ. One soft mode can dominate that part in a cell.", "known_error": "These weren't checked against measurements, and defect levels in a quenched cell's gap can inflate them. In 16 cells the electronic constant was a median 7% above that of a method in VASP, and the static one 11%.", "electronic_dielectric_constant": 9.55, "static_dielectric_constant": 11.7, "mean_born_charges_e": {"H": -0.59, "Si": 0.5}}, "run_times": ["r²SCAN+rVV10 relaxation, perturbation theory with a field and Allen–Feldman sums in our DFT code (148 atoms): 1,846 s on 16 vCPUs (AMD EPYC)."]}